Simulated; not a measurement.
{"formula": "TaVCo", "space_group": "Amm2", "property": "magnetic moments under pressure", "method": {"name": "r²SCAN, from cells of slightly less and more volume with the shape and atoms relaxed, at 0 K", "program": "dft", "known_error": "In our tests of r²SCAN on three strongly magnetic metals, the net moment's fall with pressure was within 12% of the measured one in two of them, but three times too small in YFe₂, and in 29 crystals whose d ln m/d ln V was 1 or more, another meta-GGA found no magnetic order in half, and typically differed by a factor of two in the rest."}, "notes": ["The values leave out spin–orbit coupling.", "The remaining notes are on the crystal's structure and ground state.", "r²SCAN puts the magnetic metals Cr, Fe and Co too low in energy beside many of their compounds, so one that has been made can seem unstable, most of all where that element is among its competing phases.", "r²SCAN can give a metal moments that are too large, or that the real one lacks, and can choose the wrong order."], "structure": {"cell": {"a": 7.994, "b": 4.933, "c": 8.388}, "sites": [["Ta", "4c", 0.194, 0, 0], ["Ta", "4c", 0.3153, 0, 0.3351], ["V", "2a", 0, 0, 0.4933], ["V", "2b", 0.5, 0, 0.8255], ["V", "4d", 0, 0.2456, 0.2486], ["Co", "4c", 0.2543, 0, 0.664], ["Co", "4e", 0.5, 0.2433, 0.0753]], "relaxed_in": "r²SCAN", "starting_structure": "a calculated one from the Materials Project"}, "values": {"log_moment_slope_with_log_volume": 3.46, "hydrostatic_bulk_modulus_GPa": 207}, "ground_state": {"method": "r²SCAN", "program": "dft", "energy_above_hull_meV_per_atom": 29, "magnetic_order": "antiferromagnetic"}, "notes_on_the_results": {"notes": ["With 2% less and more volume (steps of 0.02 in ln V), and the shape and atoms relaxed, in the same magnetic order, the pressure changes by +4.28 and −4.01 GPa, which is a bulk modulus of 207 GPa. Each 1% of volume changes a by 0.27%, b by 0.37% and c by 0.36%.", "The integral of the spin density's size, which is 0.62 μB per atom, changes by −7.60% when squeezed and by +6.22% when stretched, so d ln m/d ln V is 3.46.", "The remaining notes are on the crystal's structure and ground state.", "Another structure of this formula, one from OQMD in space group Amm2 too but with its atoms arranged differently, lies 12 meV per atom below the crystal."]}, "run_times": {"this_property": ["r²SCAN relaxation in a fixed cell, 6 runs (24 atoms, 300 k-points, spin-polarised): from 2.0 min to 5.3 min (both of those: 4 steps) on 16 vCPUs, summing to 23 min."]}}